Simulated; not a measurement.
{"material": "amorphous SiO₂/largely crystalline HfO₂ with an oxide layer of 75% Mg and 25% Ba", "family": "dipole layers between amorphous silica and largely crystalline hafnia", "design": {"dopant": "Mg", "codopant": "Ba", "share": 25}, "added_cations_1e14_per_cm2": {"Ba": 1.81, "Mg": 5.44}, "method": "Learned potentials made this structure. NEP89 quenched the two films, and PET-MAD relaxed them, and then, with every mass set to 25 u, melted the middle of the stack at 5000 K, held it at 3200 K for 4.5 ps, cooled it to 1400 K in 9 ps and then to 100 K, and relaxed it. r²SCAN at 500 eV (PAW, Γ point, dipole correction) then relaxed it for up to 12 steps, towards 0.12 eV/Å. Atoms tagged 0 stayed where the potentials put them, and those tagged 2 moved as one body. The undoped stacks' and crystalline oxides' values were calculated beforehand in the DFT code, with the same PAW files. A threshold shift is the vacuum step of a blank, which is the same stack with a layer of HfO₂, less this stack's.", "check_against_measurements": "This method missed its check: for six elements, differences between mean shifts were 0.32 V off, where 0.25 was allowed and predicting no change gives 0.44. That supports a large change's direction, and not its size. The other quantities are unchecked. No measured shift was compared for Ba.", "limits": "There is no silicon channel, gate metal or fixed charge, and the layer was put at the interface by hand. The potentials have no explicit long-range electrostatics. PET-MAD's energies favour large dipoles more than r²SCAN's do, so it probably exaggerates differences between layers. The slab's free faces can set its gap. The melt's height is fixed by an assumed volume for each oxide, which the added thickness mostly repeats.", "note": "This is one small glass. Its step scatters from glass to glass by 0.6 to 1.2 V, depending on the layer, so only the mean of many is a prediction. A state's shares are as the DFT code divides it among the atoms, and another division would give other shares.", "zero_of_the_shifts": "The blank only adds HfO₂ to HfO₂, which should shift nothing, yet its vacuum step lies 0.26 ± 0.05 V from that of the stack with no layer, for an unknown cause. So the zero of these shifts is unsure by about that much, and those from the blank were mostly more negative than the measured ones.", "threshold_shift_of_all_cells_V": {"mean": -0.705, "standard_error": 0.079, "cells": 128, "mean_from_the_stack_with_no_layer": -0.441}, "r2SCAN": {"vacuum_step_hafnia_less_silica_eV": 0.492, "slab_gap_eV": 3.353, "highest_filled_state_shares": {"Si": 0.0, "O": 0.95, "Hf": 0.04, "Mg": 0.0, "Ba": 0.0}, "lowest_empty_state_shares": {"Si": 0.12, "O": 0.64, "Hf": 0.11, "Mg": 0.11, "Ba": 0.01}, "threshold_shift_V": -2.345, "largest_force_left_eV_per_angstrom": 0.101, "dopants": {"Ba": {"effective_coordination_number": 4.81, "oxygen_bond_angstrom": 2.685, "share_of_its_oxygens_on_Si": 0.08, "share_of_its_oxygens_on_Hf": 0.92}, "Mg": {"effective_coordination_number": 3.91, "oxygen_bond_angstrom": 2.005, "share_of_its_oxygens_on_Si": 0.4, "share_of_its_oxygens_on_Hf": 0.75}}, "Si_O_Si_bridges": 42, "oxygens_on_one_Si": 12, "O_O_bonds": 0}, "structure_from_the_learned_potentials": {"cell_angstrom": [10.5, 10.5, 29.0], "elements": "Si Si Si O O O O O Si O O O O O O O O O Si O Si O O O Si O O O O O Si O Si O O Si Si O Si Si Si O O O Si O O O Si O O Si O Si Si O O O O O O O O Si O O O Si Si O Si Si Hf O O Hf Hf O Hf O O O O O O Hf O Hf O Hf Hf O O Hf Hf O O O O Hf O O Hf O O O O Hf Hf Hf O Hf O O O O O Hf O O O O O Hf O Hf Hf O Hf O O O Hf O Hf O O O O O Hf O O O Mg Mg Mg Mg Ba O O Mg O O O O Mg O Ba O", "tags": "1010001100100101101101001010101101011000111101100110110100011001010110001221222122211212222212121222111211211122111121211121212211112222212111211111111111111111", "positions_angstrom": [[5.032, 8.153, 13.137], [5.356, 6.507, 6.117], [5.65, 1.354, 9.396], [4.18, 5.397, 5.956], [1.628, 4.806, 5.884], [1.114, 8.47, 8.051], [5.12, 2.05, 10.746], [6.15, 1.578, 14.897], [8.049, 5.33, 6.329], [6.78, 2.412, 8.782], [1.28, 0.521, 14.513], [6.089, 2.103, 6.265], [2.906, 4.525, 8.18], [6.06, 9.089, 12.31], [0.042, 10.028, 6.252], [8.48, 3.072, 11.545], [4.196, 5.18, 10.345], [6.75, 5.894, 5.524], [2.917, 5.596, 9.422], [6.636, 5.302, 11.217], [1.043, 8.726, 6.459], [5.468, 7.584, 10.098], [2.514, 9.02, 5.9], [9.442, 9.755, 8.585], [0.613, 1.711, 9.777], [4.476, 9.098, 7.803], [6.684, 4.848, 15.273], [7.927, 3.803, 6.837], [10.195, 9.483, 13.053], [8.487, 1.21, 7.034], [9.662, 4.034, 10.86], [2.015, 1.422, 10.433], [0.017, 8.71, 9.209], [10.485, 4.614, 12.124], [3.513, 2.834, 6.243], [10.275, 0.202, 14.094], [8.936, 1.518, 11.891], [0.571, 7.324, 5.798], [4.574, 1.642, 6.616], [4.758, 7.742, 8.637], [4.939, 2.411, 14.257], [9.882, 1.028, 10.699], [6.32, 10.393, 9.89], [3.642, 8.962, 13.199], [0.358, 5.767, 6.237], [0.202, 3.275, 9.918], [0.553, 9.137, 10.651], [5.62, 6.753, 7.7], [9.351, 6.058, 8.763], [1.663, 5.801, 10.476], [8.901, 5.04, 9.9], [4.083, 9.208, 6.222], [4.779, 6.655, 12.43], [0.93, 5.954, 11.955], [9.804, 0.37, 7.456], [9.662, 7.405, 9.515], [4.896, 7.964, 5.498], [0.142, 5.61, 7.858], [4.504, 1.344, 8.221], [7.539, 0.736, 11.998], [10.289, 7.106, 12.046], [0.369, 1.413, 8.161], [4.37, 0.25, 5.798], [5.366, 6.157, 10.942], [9.456, 5.36, 5.502], [9.274, 10.296, 15.262], [3.315, 7.041, 8.803], [9.927, 8.634, 11.737], [7.051, 9.844, 11.277], [8.207, 6.273, 7.649], [3.06, 4.377, 6.557], [7.349, 2.369, 7.246], [6.272, 0.507, 16.677], [9.924, 5.278, 23.446], [6.427, 8.085, 23.501], [6.445, 4.568, 17.2], [1.178, 9.236, 23.07], [9.926, 0.028, 23.447], [8.175, 3.986, 23.075], [2.798, 6.507, 19.88], [1.176, 7.766, 21.68], [1.174, 5.242, 21.488], [2.925, 5.278, 23.442], [3.096, 1.49, 19.871], [1.904, 6.111, 13.213], [2.926, 1.402, 21.972], [5.339, 3.57, 13.136], [8.178, 9.235, 23.075], [6.423, 2.836, 23.502], [6.425, 1.399, 21.977], [1.175, 3.986, 23.07], [8.173, 2.515, 21.688], [6.473, 2.146, 19.923], [2.927, 6.652, 21.972], [8.248, 2.385, 19.083], [4.684, 10.492, 21.489], [4.512, 4.492, 18.317], [2.927, 8.088, 23.497], [4.681, 5.242, 21.49], [4.676, 3.986, 23.072], [8.233, 4.054, 17.942], [10.036, 6.844, 15.224], [2.837, 4.143, 16.797], [8.176, 7.765, 21.686], [3.119, 2.268, 17.413], [6.364, 6.887, 19.904], [8.175, 5.239, 21.492], [1.41, 6.436, 15.162], [1.092, 5.64, 19.383], [1.69, 8.49, 17.566], [4.678, 7.766, 21.684], [9.924, 1.4, 21.975], [4.592, 9.996, 15.869], [1.3, 4.449, 15.588], [4.217, 3.503, 15.274], [3.899, 8.255, 18.248], [8.175, 10.49, 21.492], [5.009, 5.364, 14.352], [6.425, 5.276, 23.449], [2.106, 8.496, 15.629], [3.836, 1.375, 13.573], [1.576, 6.423, 17.481], [1.174, 10.491, 21.488], [3.076, 10.134, 14.657], [9.929, 8.088, 23.498], [4.685, 6.533, 19.058], [4.679, 9.236, 23.073], [1.174, 2.515, 21.681], [1.353, 1.78, 18.639], [1.497, 3.88, 18.535], [1.923, 10.262, 18.405], [0.172, 1.861, 17.074], [6.427, 6.65, 21.976], [4.676, 2.517, 21.682], [9.925, 6.651, 21.974], [6.426, 0.026, 23.451], [2.927, 0.029, 23.44], [5.164, 0.413, 18.368], [2.924, 2.838, 23.496], [8.393, 8.924, 11.217], [4.697, 2.318, 18.911], [6.03, 2.6, 17.334], [9.926, 2.838, 23.499], [10.008, 6.666, 19.797], [8.955, 8.381, 15.846], [3.437, 1.63, 11.62], [3.758, 10.007, 19.367], [9.726, 0.224, 17.074], [9.505, 3.553, 15.424], [5.853, 6.484, 17.362], [7.125, 9.127, 16.612], [5.344, 8.162, 16.447], [3.576, 5.852, 15.638], [9.683, 1.564, 13.334], [10.21, 8.853, 17.433], [8.048, 0.865, 17.84], [6.38, 3.439, 11.453], [5.518, 7.5, 14.541], [8.167, 8.585, 19.238], [10.025, 1.727, 19.758]]}, "structure_after_r2SCAN": {"cell_angstrom": [10.5, 10.5, 29.0], "elements": "Si Si Si O O O O O Si O O O O O O O O O Si O Si O O O Si O O O O O Si O Si O O Si Si O Si Si Si O O O Si O O O Si O O Si O Si Si O O O O O O O O Si O O O Si Si O Si Si Hf O O Hf Hf O Hf O O O O O O Hf O Hf O Hf Hf O O Hf Hf O O O O Hf O O Hf O O O O Hf Hf Hf O Hf O O O O O Hf O O O O O Hf O Hf Hf O Hf O O O Hf O Hf O O O O O Hf O O O Mg Mg Mg Mg Ba O O Mg O O O O Mg O Ba O", "tags": "1010001100100101101101001010101101011000111101100110110100011001010110001221222122211212222212121222111211211122111121211121212211112222212111211111111111111111", "positions_angstrom": [[5.024, 8.319, 13.143], [5.356, 6.507, 6.117], [5.638, 1.399, 9.414], [4.18, 5.397, 5.956], [1.628, 4.806, 5.884], [1.114, 8.47, 8.051], [5.113, 2.141, 10.739], [6.151, 1.892, 14.925], [8.049, 5.33, 6.329], [6.78, 2.412, 8.782], [1.343, 0.756, 14.464], [6.089, 2.103, 6.265], [2.906, 4.525, 8.18], [6.083, 9.197, 12.307], [0.042, 10.028, 6.252], [8.494, 3.158, 11.521], [4.188, 5.24, 10.395], [6.75, 5.894, 5.524], [2.914, 5.61, 9.442], [6.65, 5.414, 11.197], [1.043, 8.726, 6.459], [5.454, 7.647, 10.092], [2.514, 9.02, 5.9], [9.442, 9.755, 8.585], [0.622, 1.734, 9.778], [4.476, 9.098, 7.803], [6.656, 5.143, 15.317], [7.927, 3.803, 6.837], [10.268, 9.646, 13.055], [8.487, 1.21, 7.034], [9.711, 4.094, 10.88], [2.028, 1.417, 10.418], [0.017, 8.71, 9.209], [10.494, 4.728, 12.144], [3.513, 2.834, 6.243], [10.343, 0.4, 14.075], [8.949, 1.616, 11.876], [0.571, 7.324, 5.798], [4.574, 1.642, 6.616], [4.758, 7.742, 8.637], [4.911, 2.674, 14.274], [9.859, 1.082, 10.668], [6.33, 10.462, 9.91], [3.652, 9.162, 13.174], [0.358, 5.767, 6.237], [0.27, 3.313, 9.97], [0.566, 9.181, 10.629], [5.62, 6.753, 7.7], [9.351, 6.058, 8.763], [1.665, 5.859, 10.501], [8.915, 5.031, 9.881], [4.083, 9.208, 6.222], [4.793, 6.808, 12.443], [0.938, 6.077, 11.993], [9.804, 0.37, 7.456], [9.661, 7.407, 9.507], [4.896, 7.964, 5.498], [0.142, 5.61, 7.858], [4.504, 1.344, 8.221], [7.553, 0.84, 12.019], [10.28, 7.219, 12.055], [0.369, 1.413, 8.161], [4.37, 0.25, 5.798], [5.356, 6.245, 10.972], [9.456, 5.36, 5.502], [9.34, 10.566, 15.258], [3.315, 7.041, 8.803], [9.961, 8.761, 11.771], [7.081, 9.947, 11.297], [8.207, 6.273, 7.649], [3.06, 4.377, 6.557], [7.349, 2.369, 7.246], [6.284, 0.86, 16.725], [9.96, 5.808, 23.504], [6.463, 8.615, 23.559], [6.469, 4.936, 17.256], [1.213, 9.766, 23.128], [9.962, 0.558, 23.505], [8.21, 4.516, 23.133], [2.812, 7.003, 19.916], [1.212, 8.296, 21.738], [1.21, 5.772, 21.546], [2.96, 5.809, 23.5], [3.129, 1.937, 19.929], [1.885, 6.299, 13.258], [2.962, 1.933, 22.03], [5.341, 3.8, 13.138], [8.213, 9.765, 23.133], [6.458, 3.366, 23.56], [6.46, 1.929, 22.035], [1.211, 4.516, 23.128], [8.209, 3.045, 21.746], [6.514, 2.538, 19.946], [2.962, 7.183, 22.03], [8.28, 2.771, 19.107], [4.72, 11.022, 21.547], [4.546, 4.864, 18.389], [2.962, 8.619, 23.555], [4.717, 5.773, 21.548], [4.712, 4.516, 23.13], [8.272, 4.428, 17.958], [10.042, 7.154, 15.282], [2.836, 4.498, 16.884], [8.212, 8.296, 21.744], [3.138, 2.639, 17.48], [6.379, 7.42, 19.952], [8.21, 5.769, 21.55], [1.41, 6.754, 15.24], [1.131, 6.057, 19.46], [1.748, 8.85, 17.641], [4.714, 8.297, 21.742], [9.959, 1.93, 22.032], [4.612, 10.317, 15.879], [1.275, 4.784, 15.686], [4.144, 3.767, 15.25], [3.95, 8.644, 18.256], [8.21, 11.02, 21.55], [4.981, 5.587, 14.389], [6.461, 5.806, 23.507], [2.134, 8.801, 15.679], [3.856, 1.602, 13.574], [1.619, 6.784, 17.516], [1.21, 11.022, 21.546], [3.124, 10.345, 14.652], [9.964, 8.618, 23.556], [4.727, 6.941, 19.12], [4.715, 9.766, 23.13], [1.209, 3.045, 21.739], [1.388, 2.152, 18.708], [1.527, 4.268, 18.625], [1.964, 10.621, 18.501], [0.267, 2.193, 17.092], [6.463, 7.18, 22.034], [4.712, 3.047, 21.74], [9.96, 7.181, 22.032], [6.462, 0.556, 23.509], [2.963, 0.559, 23.498], [5.179, 0.794, 18.401], [2.959, 3.369, 23.554], [8.429, 9.036, 11.241], [4.73, 2.709, 18.956], [6.031, 2.973, 17.342], [9.962, 3.368, 23.557], [10.083, 7.145, 19.83], [8.984, 8.698, 15.939], [3.428, 1.754, 11.635], [3.792, 10.403, 19.443], [9.778, 0.585, 17.066], [9.52, 3.842, 15.472], [5.891, 6.843, 17.424], [7.148, 9.486, 16.658], [5.389, 8.493, 16.477], [3.588, 6.136, 15.686], [9.738, 1.729, 13.28], [10.267, 9.226, 17.468], [8.1, 1.283, 17.816], [6.373, 3.554, 11.478], [5.49, 7.734, 14.568], [8.239, 9.069, 19.316], [10.053, 2.173, 19.799]]}, "run_times": ["melt and quench of 2 cells with the learned potential PET-MAD, 64 runs (160 atoms): 1,922 to 4,741 s each on 4 vCPUs (AMD EPYC, Intel Xeon).", "r²SCAN relaxation, 128 runs (160 atoms): 96 to 1,049 s each on 16 vCPUs (AMD EPYC, Intel Xeon).", "HSE06 single point, 4 runs (160 atoms): 416 to 700 s each on 16 vCPUs (AMD EPYC, Intel Xeon)."]}